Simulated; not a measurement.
{"step": "AlCl2F* → AlCl2* + F*", "face": "CoAl(110)", "about": "Part of a network of reactions for the thermal atomic layer deposition of CoAl on itself. The slab was cut from the crystal at rev-vdW-DF2's lattice (a = 2.839 Å), and is 6.2 Å thick, with its lowest 50% of atoms held and Al and Co outermost. It's the face that NiAl and RhAl have lowest in rev-vdW-DF2, and its surface energy is 5% above that of CoAl's own lowest, (210), at the middle of the film's range of chemical potentials. In rev-vdW-DF2's tests of this slab with Cl, CO and an adatom, a finer k-mesh than the energies' moved an energy of adsorption by up to 0.02 eV (0.8%), a wider cell (where the site was the same) by 0.006 eV (0.3%), and more held layers by 0.04 eV (1.9%), where the percentages are of those energies' mean size. The clean slab has no moment in rev-vdW-DF2, but r²SCAN+rVV10 has a magnetic state that is 41 meV an atom lower, which isn't used.", "method": "Plane-wave PAW DFT in our DFT code. rev-vdW-DF2 made the structures and vibrations, from starts that learned potentials proposed, and r²SCAN+rVV10, optB88-vdW and RPBE are single points on those structures. optB88-vdW is close kin to rev-vdW-DF2, so their agreement shows little, and RPBE has no dispersion, so it binds large fragments too weakly. A star marks what is adsorbed. Each fragment is alone in its cell on a clean face, where a film that grows is crowded and rough. Energies are electronic, with no zero-point energy unless they say so. The slab is Al32Co32, with its lowest 32 atoms held, in a cell of 0.91 nm² by 22.5 Å, with a dipole correction. Its k-mesh is 2×2 shifted for structures and 3×3 shifted for energies, which are extrapolated from a Gaussian smearing of 0.2 eV. Each energy had a search for lower electronic states. rev-vdW-DF2's also tested for a magnet, and the other methods have spin only where it found one. Wavenumbers are with the slab held still, so by the reduced mass the stretch of a bond to one of its atoms is too low, by up to about half where that atom is much the lighter. Reactants and products are each at their lowest found, and apart, from runs that aren't among those timed here. Free molecules and solids were relaxed in rev-vdW-DF2 too, in cells and meshes of their own, and each method has one cutoff for them and the slab. Atoms count as bonded within 1.22 times the sum of their covalent radii plus 0.1 Å, and hollows of different stacking aren't told apart.", "search": "The learned potential PET-MAD began 18 scans and 40 guesses with the bonds half made, and refined the lowest, which it also tried at 24 other places. Another learned potential climbed from 32 copies of the lowest tops. DFT tried 3 of the lowest paths, and a lower one may exist. Moves between sites and conformers are taken to be faster than the step. One calculator jumped between all these structures, which is the likely cause of any warning on its trajectory's energy.", "known_errors": ["Against 15 barriers of small molecules on Ru, Rh, Ir and NiAl, derived from measurements (three are those of functionals that match molecular beams, one of them RPBE), the mean absolute error was 0.41 eV (46% of the mean size) in rev-vdW-DF2, 0.50 (55%) in r²SCAN+rVV10, 0.35 (39%) in optB88-vdW and 0.16 (18%) in RPBE. On average rev-vdW-DF2 put the 7 from the gas 0.56 eV (77%) too low, the 5 splittings on the surface 0.29 eV (31%) too low and the 3 recombinations 0.28 eV (22%) too high. In rev-vdW-DF2, 29 differences between them of over 0.2 eV (0.87 on average) were 58% off, and 86% had the right sign. So rev-vdW-DF2 missed our pass mark (0.2 eV and 25%, with differences under 50% off and 85% right in sign). RPBE met it. Trends between faces are barely tested. No measured case had a halogen, a precursor or a large ligand, or was on Mo or a silicide.", "In all 26 whole reactions that were checked against tabulated enthalpies (of metal halides, carbonyls and RuO₄), all four methods put the way from the gaseous precursor to the film too far uphill, by a mean 1.6 to 1.9 eV a molecule (47% to 57% of the mean size). Their spread doesn't show this error, and how it's shared among the steps is unknown.", "A random 162 steps were searched again on PET-MAD alone, about three times as hard and from another seed. In rev-vdW-DF2 its top was over 0.1 eV lower (about 14% of a typical barrier) in 24, and that much higher in 11. Only 10 of the lower ones were converged saddles that lead to the products, and those were at most 0.5 eV lower.", "As a test of the program alone, VASP made r²SCAN+rVV10 single points on the same structures for 1099 steps of smaller fragments without spin. Its barriers differed from our DFT code's by a mean 0.004 eV (0.6% of their mean size), and by at most 0.03."], "outcome": "In DFT a rough band between a minimum of the reactants and one of the products showed no saddle above both, so the top is the highest minimum on it.", "top_above_the_reactants_eV": {"rev-vdW-DF2": 0.6, "r²SCAN+rVV10": 0.5, "optB88-vdW": 0.61, "RPBE": 0.6, "range": "0.11 eV, 19% of their mean size (0.11 eV without RPBE)"}, "top_above_the_free_molecule_eV": {"rev-vdW-DF2": -1.44, "r²SCAN+rVV10": -1.78, "optB88-vdW": -1.44, "RPBE": -0.52, "range": "1.26 eV, 97% of their mean size (0.34 eV without RPBE)", "signs": "agree"}, "reaction_energy_eV": {"rev-vdW-DF2": 0.61, "r²SCAN+rVV10": 0.52, "optB88-vdW": 0.63, "RPBE": 0.6, "range": "0.11 eV, 19% of their mean size (0.11 eV without RPBE)", "signs": "agree"}, "rates": {"about": "By transition-state theory, at kT/h over the highest in free energy of the top and the two sides, with no tunnelling, diffusion or count of equivalent paths. Where two fragments meet, a constant is per site, and is to be multiplied by both coverages. The adsorbate's atoms vibrate harmonically on a rigid slab, with imaginary modes and those under 50 cm⁻¹ raised to that, which understates the entropy of what is loosely bound.", "°C": [200, 300, 400], "forward": {"rev-vdW-DF2_zero_point_change_to_the_top_eV": -0.02, "rev-vdW-DF2_prefactor_over_the_top_at_300_°C_per_s": "4.5e+13", "log10_rate_constant_per_s": {"rev-vdW-DF2": [7.2, 8.4, 9.3], "r²SCAN+rVV10": [8.2, 9.2, 10.0], "optB88-vdW": [7.1, 8.3, 9.2], "RPBE": [7.3, 8.5, 9.4], "range": [1.1, 0.9, 0.8], "range_without_RPBE": [1.1, 0.9, 0.8]}}, "backward": {"rev-vdW-DF2_zero_point_change_to_the_top_eV": 0.0, "rev-vdW-DF2_prefactor_over_the_top_at_300_°C_per_s": "1.1e+13", "log10_rate_constant_per_s": {"rev-vdW-DF2": [13.0, 13.1, 13.1], "r²SCAN+rVV10": [13.0, 13.1, 13.1], "optB88-vdW": [13.0, 13.1, 13.1], "RPBE": [12.9, 13.0, 13.1], "range": [0.1, 0.1, 0.0], "range_without_RPBE": [0.0, 0.0, 0.0]}}, "from_the_gas": {"about": "Of an ideal gas that is trapped at every collision, and then either leaves or takes this step, on 15 sites a nm².", "collisions_per_site_and_s_at_10_Pa": [7500.0, 6800.0, 6300.0], "log10_chance_per_collision": {"rev-vdW-DF2": [0.0, 0.0, 0.0], "r²SCAN+rVV10": [0.0, 0.0, 0.0], "optB88-vdW": [0.0, 0.0, 0.0], "RPBE": [0.0, -0.1, -0.2], "range": [0.0, 0.1, 0.2], "range_without_RPBE": [0.0, 0.0, 0.0]}}}, "in_rev-vdW-DF2": {"apart": {"AlCl2F*": "Al to 2 Al and 1 Co; Cl to 1 Co; F to 1 Al", "AlCl2*": "Al to 2 Al and 1 Co; Cl to 1 Co", "F*": "F to 1 Al and 1 Co"}, "along_the_path": {"before": {"eV_against_the_top_on_the_structures_mesh": -0.61, "parting_Al1–F4_Å": 1.81, "bonded": "Al to 2 Al and 1 Co; Cl to 1 Co; F to 1 Al"}, "top": {"eV_against_the_top_on_the_structures_mesh": 0.0, "parting_Al1–F4_Å": 2.97, "bonded": "Al to 2 Al and 1 Co; Cl to 1 Co; F to 1 Al and 1 Co"}, "after": {"eV_against_the_top_on_the_structures_mesh": 0.0, "parting_Al1–F4_Å": 2.97, "bonded": "Al to 2 Al and 1 Co; Cl to 1 Co; F to 1 Al and 1 Co"}}, "at_the_top": {"bonds_to_the_slab_Å": {"Al1–Co(s)": [2.24], "Al1–Al(s)": [2.98, 3.03], "Cl2–Co(s)": [2.4], "F4–Al(s)": [1.8], "F4–Co(s)": [2.17]}, "own_bonds_Å": {"Al1–Cl2": 2.27, "Al1–Cl3": 2.11}, "bader_charge_e": -0.4, "bader_charges_e": {"Al1": 1.98, "Cl2": -0.72, "Cl3": -0.8, "F4": -0.86}, "work_function_eV": {"clean": 5.0, "with_it": 5.52}, "d_band_centre_of_the_bonded_atoms_when_clean_eV": -0.72, "largest_move_of_a_slab_atom_Å": 0.14, "wavenumbers_cm-1": "27 50 63 94 109 129 171 179 214 352 425 543", "structure_Å": "Al1 0.00 0.00 1.98; Cl2 -1.33 -1.80 2.34; Cl3 0.65 0.70 3.86; F4 -2.59 1.36 1.43; Al(s) 1.14 -1.91 -0.07; Al(s) -2.16 0.40 -0.03; Co(s) 0.28 0.41 -0.21; Co(s) -1.37 -1.92 -0.06; Co(s) -3.09 2.72 -0.17"}}, "notes": ["Another path has a saddle in rev-vdW-DF2, at +0.11 eV from this top.", "No barrier was sought between the gas and its adsorbed state."], "run_times": ["a search for a fragment's poses with the learned potential PET-MAD (68 atoms): 299 s on 16 vCPUs (AMD EPYC).", "a search for a step's saddles with the learned potential PET-MAD (68 atoms): 1,487 s on 16 vCPUs (Intel Xeon).", "rev-vdW-DF2 search for a saddle and its ends in our DFT code, with the learned potential PET-MAD choosing the steps (68 atoms): 716 s on 16 vCPUs (AMD EPYC).", "rev-vdW-DF2 relaxation of a slab in our DFT code (64 atoms): 17 s on 16 vCPUs (AMD EPYC).", "rev-vdW-DF2 single point on a slab in our DFT code, with a search for lower electronic states, 3 runs (64 to 68 atoms): 11 to 854 s each on 16 vCPUs (AMD EPYC, Intel Xeon).", "r²SCAN+rVV10 single point on a slab in our DFT code, with a search for lower electronic states, 2 runs (64 to 68 atoms): 62 to 75 s each on 16 vCPUs (AMD EPYC).", "optB88-vdW single point on a slab in our DFT code, with a search for lower electronic states, 2 runs (64 to 68 atoms): 23 s each on 16 vCPUs (AMD EPYC).", "RPBE single point on a slab in our DFT code, with a search for lower electronic states, 2 runs (64 to 68 atoms): 15 to 23 s each on 16 vCPUs (AMD EPYC).", "searches for saddles and their ends with a learned potential, and not DFT (68 atoms): 5 s on one shared H100.", "rev-vdW-DF2 force constants of an adsorbate by finite differences in our DFT code (68 atoms): 310 s on 16 vCPUs (Intel Xeon)."]}